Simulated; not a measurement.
{"formula": "Se2S", "space_group": "P1", "property": "Seebeck coefficient against doping and temperature", "of": {"carriers": "electrons"}, "method": {"name": "Boltzmann equation at a constant relaxation time, on r²SCAN's bands with spin–orbit coupling and without rVV10", "program": "The DFT code and BoltzTraP2 26.3.1", "known_error": "In our only tests with gaps over 1 eV in r²SCAN, on three oxides and TiCoSb, whose gaps reach 2.2 eV, it fell short of all 14 measured coefficients, typically by a third."}, "notes": ["BoltzTraP2 interpolated the bands from 662 k-points that symmetry leaves distinct, and misses further points near the edges by about 1 meV.", "Each mass is that of one parabolic band with as many electrons and the same conductivity or Seebeck coefficient.", "The values without an axis are for grains of all orientations side by side. In so low a symmetry the axes are the conductivity's principal ones, which are found anew at each doping and temperature.", "While one sign of carrier conducts, the coefficient depends on how the relaxation time changes with energy, and not on its length. The second set of values has scattering in proportion to the density of states, which in doped crystals missed measurements by more, nearly always falling short, and sometimes had the wrong sign.", "The highest power factor is sought among the dopings of 10¹⁷ to 10²¹ per cm³ that give the coefficient the carriers' own sign, and leave the Fermi level within 0.5 eV of the gap.", "Doping only moves the Fermi level in the static crystal's bands, which is crude at 10²¹ per cm³. Phonon drag and polarons are left out, and whether the crystal can be so doped or so heated isn't calculated.", "The remaining notes are on the crystal's structure and ground state.", "The gap in r²SCAN+rVV10 is typically 20 to 30% too narrow, by our tests."], "caution": "The crystal's structure or ground state is in some doubt; see the notes after the results.", "structure": {"cell": {"a": 5.68, "b": 5.726, "c": 5.584, "alpha": 81.74, "beta": 88.68, "gamma": 78.94}, "sites": [["Se", "1a", 0, 0, 0], ["Se", "1a", 0.0288, 0.5848, 0.1151], ["Se", "1a", 0.4522, 1.001, 0.5598], ["Se", "1a", 0.631, 0.5391, 0.1909], ["S", "1a", 0.0604, 0.0471, 0.6067], ["S", "1a", 0.5773, 0.6106, 0.5678]], "relaxed_in": "r²SCAN+rVV10", "starting_structure": "a calculated one from the Alexandria database"}, "values": {"net_doping_per_cm3": [1e+18, 1e+19, 1e+20, 1e+21], "seebeck_coefficient_microvolt_per_K": {"300 K": [-472, -281, -119, -28], "600 K": [-570, -373, -185, -58], "900 K": [-622, -425, -233, -88]}, "seebeck_coefficient_with_scattering_by_density_of_states_microvolt_per_K": {"300 K": [-379, -196, -79, 9], "600 K": [-502, -307, -137, -2], "900 K": [-561, -364, -177, -22]}, "seebeck_coefficient_by_axis_microvolt_per_K": {"best conducting": {"300 K": [-477, -286, -122, -23], "600 K": [-574, -376, -188, -50], "900 K": [-622, -425, -232, -78]}, "second": {"300 K": [-471, -280, -117, -24], "600 K": [-567, -370, -182, -51], "900 K": [-616, -420, -227, -78]}, "third": {"300 K": [-431, -239, -77, -102], "600 K": [-536, -341, -169, -165], "900 K": [-649, -462, -292, -200]}}, "conductivity_over_relaxation_time_1e18_per_ohm_m_s": {"300 K": [0.064, 0.63, 5.9, 39], "600 K": [0.057, 0.57, 5.4, 39], "900 K": [0.052, 0.51, 5.0, 37]}, "conductivity_over_relaxation_time_by_axis_1e18_per_ohm_m_s": {"best conducting": {"300 K": [0.12, 1.2, 11, 78], "600 K": [0.11, 1.1, 11, 75], "900 K": [0.1, 1.0, 9.8, 71]}, "second": {"300 K": [0.06, 0.59, 5.5, 34], "600 K": [0.053, 0.53, 5.0, 33], "900 K": [0.047, 0.47, 4.5, 31]}, "third": {"300 K": [0.012, 0.11, 0.74, 6.0], "600 K": [0.0077, 0.075, 0.61, 7.7], "900 K": [0.0068, 0.067, 0.63, 9.5]}}, "undoped_seebeck_coefficient_microvolt_per_K": {"900 K": -555}, "undoped_seebeck_coefficient_with_scattering_by_density_of_states_microvolt_per_K": {"900 K": -765}, "undoped_seebeck_coefficient_by_axis_microvolt_per_K": {"best conducting": {"900 K": -677}, "second": {"900 K": -568}, "third": {"900 K": 273}}, "undoped_conductivity_over_relaxation_time_1e18_per_ohm_m_s": {"900 K": 0.0033}, "undoped_conductivity_over_relaxation_time_by_axis_1e18_per_ohm_m_s": {"best conducting": {"900 K": 0.006}, "second": {"900 K": 0.003}, "third": {"900 K": 0.00093}}, "undoped_carriers_of_each_sign_per_cm3": {"900 K": 5.4e+16}, "fermi_level_above_the_conduction_band_bottom_eV": {"300 K": [-0.07, 0.0, 0.09, 0.36], "600 K": [-0.2, -0.08, 0.06, 0.34], "900 K": [-0.36, -0.18, 0.01, 0.32]}, "conductivity_mass_in_electron_masses": {"300 K": [0.44, 0.45, 0.48, 0.72], "600 K": [0.49, 0.49, 0.52, 0.73], "900 K": [0.55, 0.55, 0.57, 0.76]}, "seebeck_mass_in_electron_masses": {"300 K": [0.85, 0.87, 0.96, 0.92], "600 K": [0.9, 0.91, 0.91, 0.98], "900 K": [0.91, 0.91, 0.91, 1.0]}, "highest_power_factor_over_relaxation_time_1e10_W_per_m_K2_s": {"300 K": 8.4, "600 K": 19, "900 K": 31}, "doping_at_that_power_factor_per_cm3": {"300 K": 8e+19, "600 K": 1e+20, "900 K": 3e+20}, "seebeck_coefficient_at_that_power_factor_microvolt_per_K": {"300 K": -135, "600 K": -156, "900 K": -152}, "gap_of_these_bands_eV": 1.35}, "ground_state": {"method": "r²SCAN+rVV10", "program": "dft", "energy_above_hull_meV_per_atom": 59, "magnetic_order": "none"}, "notes_on_the_results": {"notes": ["The bands have a gap of 1.35 eV, against a gap of 1.42 eV without spin–orbit coupling.", "Within 0.3 eV of their bottom, the conduction bands have minima at a point near k = (0.5, 0.29, 0.51) (2 valleys, in one spin–orbit branch) and at a point near k = (0.51, 0.28, 0.53) (2 valleys, in one spin–orbit branch, 0.03 eV higher). Here k is in the reciprocal axes of the conventional cell. Valleys with a barrier of under 15 meV between them count as one. Where the coupling parts the spins, a valley that is named for a point may lie beside it.", "The undoped values hang on the gap, and the coefficient above all on the assumption that electrons and holes have the same relaxation time. At 900 K they hold only for a perfect crystal, since a real one's defects can outnumber so few carriers. At 300 and 600 K the gap is too wide for the sums to give them.", "The remaining notes are on the crystal's structure and ground state.", "The crystal's relaxation moved far from the starting structure.", "Another structure of this formula, one built by analogy with a form of TeSe₂, in space group C2, lies 24 meV per atom below the crystal."]}, "run_times": {"this_property": ["r²SCAN single point, 2 runs (6 atoms): 10 s (60 k-points) and 24 s (240 k-points) on 4 vCPUs (AMD EPYC).", "r²SCAN single point with band energies (6 atoms, 60 k-points, bands at 196 k-points): 11 s on 16 vCPUs (AMD EPYC).", "r²SCAN single point with band energies, 3 runs (6 atoms, 60 k-points): from 16 s (bands at 15 k-points) to 24 s (bands at 60 k-points) on 4 vCPUs (AMD EPYC), summing to 63 s.", "r²SCAN+SOC single point with band energies, 3 runs (6 atoms, 60 k-points): from 17 s (bands at 122 k-points) to 46 s (bands at 310 k-points) on 16 vCPUs, summing to 98 s.", "BoltzTraP2, band interpolation and Boltzmann transport (6 atoms, 16 bands, 662 irreducible k-points): 13 s on 4 vCPUs (Intel Xeon).", "BoltzTraP2, band interpolation and search for valleys (6 atoms, 16 bands, 662 irreducible k-points): 8 s on 4 vCPUs (Intel Xeon).", "Together these used 37 vCPU-minutes."]}}